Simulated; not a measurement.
{"formula": "ZnRh2Se4", "space_group": "Fd-3m", "property": "point defect", "of": {"defect": "Zn on Se's site"}, "method": {"name": "r²SCAN supercell at one k-point, searched from several starting structures in PBEsol, corrected for its size, and set against HSE06's band edges", "program": "VASP 6.6.1, with our DFT code for the band edges and the permittivity, and pydefect 0.10.1 for the correction"}, "notes": ["This method has missed carriers that trap themselves on low-spin Co in its oxides, so it may miss one on Rh here, and a level near a band edge may in truth be deeper."], "caution": "Some of these results are doubtful; see the notes after them.", "structure": {"origin_choice": 2, "cell": {"a": 10.454}, "sites": [["Zn", "8a", 0.125, 0.125, 0.125], ["Rh", "16d", 0.5, 0.5, 0.5], ["Se", "32e", 0.2623, 0.2623, 0.2623]], "relaxed_in": "r²SCAN", "starting_structure": "a calculated one, made by putting other elements into a structure from the Materials Project or the Crystallography Open Database and relaxing it with the learned potential PET-OMat"}, "values": {"host_band_gap_eV": 1.33, "stable_charges": [1, 0], "further_charges_may_be_stable": true, "transition_levels": [{"charges": "+1/0", "above_valence_band_eV": 1.29, "below_conduction_band_eV": 0.04, "kind": "probably a shallow donor"}], "formation_energy_with_fermi_level_at_valence_band_top_eV": {"+1": 1.52, "0": 2.81}, "formation_energy_with_fermi_level_in_mid_gap_eV": 2.18, "growth_for_these_energies": {"favours_the_defect": "most", "chemical_potentials_from_elements_at_0_K_eV": {"Zn": -0.94, "Se": -0.76}, "in_equilibrium_with": ["solid Rh₂Se₃ from the Materials Project", "solid ZnSe from the Materials Project", "solid Rh₃Se₄ (structure by analogy)"]}, "opposite_growth": {"chemical_potentials_from_elements_at_0_K_eV": {"Zn": -1.16, "Se": -0.54}, "in_equilibrium_with": ["solid Rh₂Se₃ from the Materials Project", "solid ZnSe from the Materials Project", "solid RhSe₂ from the Materials Project"], "adds_to_formation_energy_eV": 0.43}, "unpaired_electrons": {"+1": 1, "0": 2}}, "ground_state": {"method": "r²SCAN", "program": "our DFT code", "energy_above_hull_meV_per_atom": 5, "magnetic_order": "none"}, "notes_on_the_results": {"notes": ["Charges from +2 to −4 were calculated, in a supercell of 56 atoms whose images lie 10.5 Å apart. There, at one mean-value k-point, away from Γ, VASP relaxed 17 defect structures with PBEsol, and then, with r²SCAN, the best at each charge that the defect held. A relaxation stops, often at its first step in the second functional, once it is predicted to gain under 4 meV more in the first or 8 meV in the second, and that gain is counted. One that runs out of steps may have up to 50 meV left. The size correction (after Kumagai and Oba) uses a static permittivity of 15.4.", "Aligned by the mean electrostatic potential, HSE06's valence-band top lies 0.40 eV below r²SCAN's, and its conduction-band bottom 0.28 eV above r²SCAN's, whose gap is 0.65 eV with the supercell's settings. Unless it is said below, a deep level stays put while those edges move, so its depth changes by that edge's shift.", "At a charge of 0 the electron has a wide orbital made of the band's own states, so that electron's energy is counted from the conduction-band bottom, and moves with it from r²SCAN to HSE06. It isn't clear whether one of its orbitals shifts with a band edge from r²SCAN to HSE06, which leaves its deepest level (between 0.04 and 0.46 eV from the nearer band edge) unsettled.", "At a charge of 0, with two unpaired electrons and 50% of the atoms' spin on three Rh, it has 1 Zn at 2.46 Å and 3 Rh at 2.55 to 2.61 Å, where Se had 1 Zn at 2.49 Å and 3 Rh at 2.49 Å, and lies 0.3 Å off the site. At a charge of +1, with one unpaired electron and 56% of the atoms' spin on three Rh and two Zn, it has 1 Zn at 2.46 Å and 3 Rh at 2.61 Å, where Se had 1 Zn at 2.49 Å and 3 Rh at 2.49 Å, and lies 0.4 Å off the site.", "These energies put the crystal 5 meV per atom above its competing phases of other formulas, which is within the functional's error, so it is taken as level with them, which narrows the chemical potentials' range or fixes them.", "These numbers aren't settled, and are only for information. With the Fermi level at the valence-band top, the formation energy came out at 1.86 eV at a charge of +2.", "The level (+1/0) is probably shallow, since nearly all of its depth is the correction for the cell's size. Each charge's spin was chosen at a k-point that splits degenerate levels, and in PBEsol unless another came close there, so a higher one may be the true one. Only the nearest neighbours are listed, so longer bonds may be left out.", "The remaining notes are on the crystal's structure and ground state.", "At its size, the gap in r²SCAN is typically 20 to 40% too narrow, by our tests, and can be under half the real one."], "on_the_method": {"known_error": "This sort of defect wasn't checked systematically, but donors' levels deeper than 0.1 eV were 0.4 eV from measured ones on average, and anion vacancies' 0.6 eV; formation energies were 0.5 eV off for Schottky and Frenkel pairs, nearly all in halides, and a like calculation of neutral oxygen vacancies was 0.8 eV off."}}, "run_times": {"this_property": ["Our DFT code, r²SCAN single point (14 atoms, 3×3×3 k-mesh): 6 s on 4 vCPUs (AMD EPYC).", "Our DFT code, HSE06 single point with band energies (14 atoms, 4×4×4 k-mesh, bands at 3 k-points): 89 s on 16 vCPUs (AMD EPYC).", "Our DFT code, r²SCAN single point with band energies (14 atoms, 4×4×4 k-mesh, bands at 4 k-points): 9 s on 4 vCPUs (Intel Xeon).", "Our DFT code, r²SCAN DFPT Γ-point phonons, permittivity and Born charges with their ground state (14 atoms, 5×5×5 k-mesh, further k-points of its own for the field's response): 72 s on 16 vCPUs (AMD EPYC).", "pydefect, finite-size charge corrections, 15 runs: 2 to 4 s each on 4 vCPUs (AMD EPYC), summing to 33 s.", "Its runs, timed or not, include those on the perfect crystal, and any on an element, but not those behind its hull of competing phases."]}}